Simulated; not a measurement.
{"formula": "Ni6PdPt5", "space_group": "Immm", "property": "orbital make-up of the electronic states", "method": {"name": "r²SCAN, with Löwdin's projections of the states", "program": "our DFT code", "known_error": "In our tests on 61 crystals, our DFT code and VASP agreed within 0.05 eV on a centre and 1 point on a share nine times in ten, but another choice of orbitals often changes a share by 10 to 60% of itself, and typically moves a centre by 0.1 eV, or by 0.3 for an early metal's d and 0.7 for a metal's p."}, "notes": ["Our DFT code projects the states on free atoms' orbitals, made orthogonal by Löwdin's method, and our own script averages over energy, so counts and shares are approximate.", "A shell's centre is the mean energy of the middle 80% of its filled states, over all its element's atoms, and its marks are the means around their 10% and 90% points. Its count includes its share of the bonds, so a formally empty shell has one too.", "Energies are from the Fermi level, and states are counted down to −12 eV. A shell may have gaps between its marks, so its centre is a mean and needn't be a level. Weight in a distant band can pull a mark far out, and the centre too.", "Densities of states are of both spins, and are converged to about 5%, except beside narrow peaks and in dips. Those at the Fermi level are averaged over about 0.1 eV, so beside a steep edge they take in its tail.", "The rest of the states lies in shells that aren't named, such as most elements' outer s, or in no orbital, as between the atoms. Most metals' empty p shells aren't projected on, so their neighbours' counts and shares take in part of that weight.", "These states are calculated without spin–orbit coupling, which would split Pt 5d.", "The remaining notes are on the crystal's structure and ground state.", "r²SCAN can give a metal moments that are too large, or that the real one lacks, and can choose the wrong order."], "values": {"filled_shells": {"Ni 3d": {"electrons_per_atom": 8.7, "centre_eV": -2.02, "lower_mark_eV": -4.4, "upper_mark_eV": -0.5}, "Pd 4d": {"electrons_per_atom": 9.3, "centre_eV": -3.37, "lower_mark_eV": -5.5, "upper_mark_eV": -1.1}, "Pt 5d": {"electrons_per_atom": 9.0, "centre_eV": -3.71, "lower_mark_eV": -6.0, "upper_mark_eV": -1.0}}, "states_at_the_fermi_level_per_eV_per_atom": 1.06, "mean_states_per_eV_per_atom_in_ranges_from_the_fermi_level": {"−1.5 to 0 eV": 1.7, "−0.3 to 0 eV": 1.16, "0 to 0.3 eV": 0.91, "0 to 1.5 eV": 0.62}, "shares_at_the_fermi_level_percent": {"Ni 3d": 65, "Pt 5d": 21, "Pd 4d": 4, "the rest": 10}, "states_at_the_fermi_level_per_eV_per_atom_of_its_element": {"Ni 3d": 1.38, "Pd 4d": 0.51, "Pt 5d": 0.54}}, "structure": {"cell": {"a": 3.832, "b": 7.137, "c": 11.479}, "sites": [["Ni", "4g", 0, 0.2501, 0], ["Ni", "8l", 0, 0.2498, 0.333], ["Pd", "2b", 0, 0.5, 0.5], ["Pt", "2c", 0.5, 0.5, 0], ["Pt", "4i", 0, 0, 0.1662], ["Pt", "4j", 0.5, 0, 0.333]], "relaxed_in": "r²SCAN", "starting_structure": "a calculated one from the Alexandria database"}, "ground_state": {"method": "r²SCAN", "program": "our DFT code", "energy_above_hull_meV_per_atom": 10, "magnetic_order": "ferromagnetic"}, "notes_on_the_results": {"notes": ["Within 1.5 eV of the Fermi level the density of states, per eV and atom and averaged over about 0.1 eV, is highest (2.36) at −1.20 eV. Within 1.5 eV of the Fermi level it is lowest (0.23) at the upper end of that range."]}, "run_times": {"this_property": ["Our DFT code, r²SCAN single point with density of states (12 atoms, 11×11×11 k-mesh, 19×19×19 k-mesh for the density of states, spin-polarised): 5.6 min on 16 vCPUs (AMD EPYC)."]}}